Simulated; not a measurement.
{"formula": "CaSnN2", "space_group": "Pna2_1", "property": "spin–orbit splittings at the band edges", "method": {"name": "r²SCAN with spin–orbit coupling", "program": "dft", "known_error": "In our tests on 11 semiconductors with no atom heavier than tellurium, r²SCAN's split-off energies were typically 5% under the measured ones (in Carrier and Wei, arXiv:cond-mat/0403409), while its gaps are usually too narrow, and its spin splittings have had only one test against measurement (Sakano et al., arXiv:1205.3005)."}, "notes": ["The bands, and so the gap, were made self-consistent with spin–orbit coupling, with no atom moved.", "The remaining notes are on the crystal's structure and ground state.", "The gap in r²SCAN is typically 20 to 30% too narrow, by our tests."], "values": {"r²SCAN_gap_without_the_coupling_eV": 1.8, "r²SCAN_gap_with_the_coupling_eV": 1.8, "valence_top_at": "Γ", "conduction_bottom_at": "Γ", "valence_spin_splitting_meV": 0, "valence_spin_splitting_coefficient_α_eV_Å": "under 0.05", "conduction_spin_splitting_meV": 0, "conduction_spin_splitting_coefficient_α_eV_Å": "under 0.05"}, "measured": ["Measured on CaSnN2 (R-3m): band gap 2.3 eV (UV-vis diffuse reflectance)."], "structure": {"cell": {"a": 6.11, "b": 7.708, "c": 5.603}, "sites": [["Ca", "4a", 0.0824, 0.1229, 0], ["Sn", "4a", 0.0695, 0.6271, 0.0167], ["N", "4a", 0.0487, 0.6031, 0.3849], ["N", "4a", 0.0997, 0.1471, 0.4303]], "relaxed_in": "r²SCAN", "starting_structure": "a calculated one from the Materials Project"}, "ground_state": {"method": "r²SCAN", "program": "dft", "energy_above_hull_meV_per_atom": 25, "magnetic_order": "none"}, "notes_on_the_results": {"notes": ["Without the coupling, neither edge is a threefold level that lies clear of the other bands, so no split-off energy is given.", "Spins at the valence edge: the band's two branches lie within 1 meV of each other. Near Γ they have no splitting that is linear in k, or one with a coefficient under 0.05 eV Å. The fit gives about 0.040, which is too small to be resolved here.", "Spins at the conduction edge: the band's two branches lie within 1 meV of each other. Near Γ they have no splitting that is linear in k, or one with a coefficient under 0.05 eV Å. The fit gives about 0.005, which is too small to be resolved here.", "The remaining notes are on the crystal's structure and ground state.", "The crystal lies 25 meV per atom above another structure of this formula, one from Alexandria in space group R-3m."]}, "run_times": {"this_property": ["r²SCAN+SOC single point with band energies (16 atoms, 36 k-points, with a search for the band edges over many further k-points): 61 s on 16 vCPUs (AMD EPYC)."]}}